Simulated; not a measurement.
{"material": "amorphous Y₀.₉La₀.₁O₁.₅ on Si₃Ge", "family": "amorphous insulators on silicon, germanium and other cubic channels", "design": {"channel": "Si3Ge", "host": "Y", "guest": "La", "share": 0.1, "nitrogen": 0}, "what": "one periodic stack of amorphous Y₀.₉La₀.₁O₁.₅ and Si₃Ge(001), with two interfaces", "formula": "La4Y40Ge24O82Si64", "method": "A stack is periodic, with two abrupt interfaces on Si₃Ge(001), and has no native oxide, interlayer, hydrogen or fixed charge. The insulator has just enough extra anions to take the electrons of the faces' cut bonds. The channel is an unstrained, ordered cell of eight atoms, and not a random alloy. The insulator was melted and quenched between the faces by the learned potential PET-MAD, with every mass set to 25 u, under restraints that keep the channel whole, its back bonds free of anions, the anions apart and the film unpolarised. Then r²SCAN relaxed it for up to about eight steps at one k-point, with the channel's inner planes held, and lined up the two sides by the potentials at their atoms. The insulator's edges are medians over 6 cells of the glass alone, which PET-MAD quenched and r²SCAN relaxed. They are from PBE0 with 1/ε∞ of exact exchange, in one snapshot of PET-MAD's zero-point and 300 K vibrations. The channel's edges are HSE06's at r²SCAN's lattice, with the valence edge raised as spin–orbit coupling raises r²SCAN's. The code is our DFT code, but for the channel's lattice and spin–orbit shift and the glass's ε∞, which are VASP's.", "check_against_measurements": {"summary": "This method failed its check, against internal photoemission from one group on 12 channels and photoemission from seven groups on silicon. Between channels, a change in the insulator's conduction edge over the channel's valence edge was 0.68 eV off (root mean square), where 0.5 was allowed and predicting no change gives 0.70. A change of insulator was 0.69 eV off for electrons, against 0.64, and 0.87 for holes, against 0.92. Without silica, both were about twice as far off as predicting no change. Against internal photoemission, the conduction edges of insulators other than silica lay 0.5 eV too low on silicon, on average, and 0.5 eV too high on germanium. Barriers for holes were 0.7 eV too high on average, and Al₂O₃'s and HfO₂'s on silicon 0.9 to 2.3 eV too high. Nine of the alloy channels weren't compared, SiGe among them. The channel's gap, which the barrier for electrons subtracts, is unchecked, as are the density, the permittivity and the bonds.", "properties": {}}, "caveats": ["The potential feels no long-range field, and it sets where the ions near the interface end up, and so the interface's dipole. Melting eight pairs again in r²SCAN moved their mean barriers by up to 0.7 eV, and the standard errors leave that out.", "A stack has a gap if r²SCAN gives it over 0.3 eV at its one k-point. The others are averaged in, and the mean is unsound if they are the majority.", "By our own rule, a cell is partly crystallised if its cations' strongest Bragg peak is over half a perfect crystal's. Glassy ones have 0.15 to 0.4 of it, and some lie between.", "The hybrid's gaps of these glasses can miss those of real films by about 2 eV either way. Silica's is 9.9 eV against a measured 8.9 (Afanas'ev and Stesmans, 2000)."], "against_photoemission": "This very pair wasn't compared. In the check's Y₂O₃ on Si, the insulator's conduction edge over the channel's valence edge is 0.13 eV below the median of 2 series of measurements (whose values span 0.4 eV), and the barrier for holes is 0.14 eV below the median of 2 series of measurements (whose values span 0.8 eV). This design may miss by another amount.", "this_stack": {"electron_barrier_ev": 1.632, "hole_barrier_ev": 3.015, "r2scan_gap_at_one_k_point_ev": 1.158}, "mean_of_all_stacks": {"electron_barrier_ev": 1.807, "hole_barrier_ev": 2.84, "percent_with_a_gap": 100.0}, "partly_crystallised": false, "strongest_bragg_peak_of_the_cations": 0.483, "mean_atom_of_the_channel_faces": {"bonds_to_insulator_anions": 2.062, "bonds_to_insulator_cations": 0.0, "bonds_along_the_face": 0.0, "share_with_under_four_bonds": 0.0}, "largest_force_left_ev_angstrom": 0.08, "quench_ps": 13.8, "structure_from_learned_potential": {"lattice_angstrom": [[10.99, 0.0, 0.0], [0.0, 10.99, 0.0], [0.0, 0.0, 32.408]], "sites_fractional": [["Si", 0.0396, 0.0117, 0.4265], ["Si", 0.23, 0.2321, 0.4255], ["Si", 0.9775, 0.4772, 0.4247], ["Si", 0.2721, 0.7759, 0.4247], ["Si", 0.4697, 0.9898, 0.4302], ["Si", 0.7757, 0.27, 0.4254], ["Si", 0.5311, 0.5389, 0.4298], ["Si", 0.7482, 0.729, 0.4223], ["Ge", 0.1201, 0.3691, 0.3822], ["Si", 0.3755, 0.1284, 0.3838], ["Ge", 0.1302, 0.8724, 0.3805], ["Si", 0.3852, 0.6324, 0.3841], ["Ge", 0.6231, 0.3781, 0.3869], ["Si", 0.8859, 0.125, 0.3853], ["Ge", 0.6236, 0.8794, 0.3881], ["Si", 0.8785, 0.6183, 0.3802], ["Si", 0.9983, 0.2473, 0.3386], ["Ge", 0.2542, 0.0048, 0.3384], ["Si", 0.9999, 0.7484, 0.3393], ["Ge", 0.2532, 0.503, 0.3412], ["Si", 0.5004, 0.2517, 0.3415], ["Ge", 0.7518, 0.002, 0.3422], ["Si", 0.5043, 0.7555, 0.3402], ["Ge", 0.748, 0.4972, 0.3388], ["Si", 0.1236, 0.1264, 0.2967], ["Si", 0.3764, 0.3736, 0.2967], ["Si", 0.1236, 0.6264, 0.2967], ["Si", 0.3764, 0.8736, 0.2967], ["Si", 0.6236, 0.1264, 0.2967], ["Si", 0.8764, 0.3736, 0.2967], ["Si", 0.6236, 0.6264, 0.2967], ["Si", 0.8764, 0.8736, 0.2967], ["Si", 0.9986, 0.0014, 0.2553], ["Si", 0.2514, 0.2486, 0.2553], ["Si", 0.9986, 0.5014, 0.2553], ["Si", 0.2514, 0.7486, 0.2553], ["Si", 0.4986, 0.0014, 0.2553], ["Si", 0.7514, 0.2486, 0.2553], ["Si", 0.4986, 0.5014, 0.2553], ["Si", 0.7514, 0.7486, 0.2553], ["Ge", 0.1236, 0.3736, 0.2129], ["Si", 0.3764, 0.1264, 0.2129], ["Ge", 0.1236, 0.8736, 0.2129], ["Si", 0.3764, 0.6264, 0.2129], ["Ge", 0.6236, 0.3736, 0.2129], ["Si", 0.8764, 0.1264, 0.2129], ["Ge", 0.6236, 0.8736, 0.2129], ["Si", 0.8764, 0.6264, 0.2129], ["Si", 0.9986, 0.2486, 0.1696], ["Ge", 0.2514, 0.0014, 0.1696], ["Si", 0.9986, 0.7486, 0.1696], ["Ge", 0.2514, 0.5014, 0.1696], ["Si", 0.4986, 0.2486, 0.1696], ["Ge", 0.7514, 0.0014, 0.1696], ["Si", 0.4986, 0.7486, 0.1696], ["Ge", 0.7514, 0.5014, 0.1696], ["Si", 0.1236, 0.1264, 0.1272], ["Si", 0.3764, 0.3736, 0.1272], ["Si", 0.1236, 0.6264, 0.1272], ["Si", 0.3764, 0.8736, 0.1272], ["Si", 0.6236, 0.1264, 0.1272], ["Si", 0.8764, 0.3736, 0.1272], ["Si", 0.6236, 0.6264, 0.1272], ["Si", 0.8764, 0.8736, 0.1272], ["Si", 0.0011, 0.9967, 0.0833], ["Si", 0.2527, 0.2428, 0.085], ["Si", 0.9926, 0.5042, 0.0865], ["Si", 0.2529, 0.7474, 0.0854], ["Si", 0.5051, 0.9941, 0.0865], ["Si", 0.7476, 0.2476, 0.0827], ["Si", 0.4998, 0.4984, 0.0831], ["Si", 0.7488, 0.7509, 0.0838], ["Ge", 0.1061, 0.3602, 0.048], ["Si", 0.3781, 0.1092, 0.0433], ["Ge", 0.1242, 0.8596, 0.0401], ["Si", 0.3742, 0.6253, 0.0418], ["Ge", 0.6138, 0.3692, 0.036], ["Si", 0.8663, 0.1101, 0.041], ["Ge", 0.5928, 0.8428, 0.0419], ["Si", 0.8812, 0.633, 0.0402], ["Si", 0.9725, 0.2542, 0.002], ["Ge", 0.2807, 0.9542, 0.9961], ["Si", 0.0238, 0.7257, 0.9928], ["Ge", 0.2158, 0.5043, 0.0071], ["Si", 0.5037, 0.208, 0.9962], ["Ge", 0.7173, 0.9833, 0.0006], ["Si", 0.4392, 0.7029, 0.9778], ["Ge", 0.7703, 0.4942, 0.9955], ["O", 0.0459, 0.5323, 0.4651], ["O", 0.052, 0.7364, 0.5601], ["O", 0.3023, 0.4029, 0.6304], ["O", 0.4047, 0.4518, 0.8784], ["O", 0.099, 0.9049, 0.8669], ["Y", 0.8449, 0.0592, 0.4957], ["O", 0.5584, 0.6632, 0.551], ["O", 0.9794, 0.15, 0.8091], ["O", 0.7687, 0.7678, 0.5829], ["O", 0.4218, 0.4356, 0.7948], ["O", 0.4313, 0.2187, 0.9523], ["La", 0.8622, 0.5454, 0.7475], ["O", 0.9996, 0.9491, 0.4701], ["O", 0.0931, 0.7913, 0.6699], ["Y", 0.7223, 0.4281, 0.6551], ["O", 0.2783, 0.5178, 0.5355], ["Y", 0.7093, 0.7401, 0.5193], ["Y", 0.1524, 0.0221, 0.8075], ["Y", 0.0136, 0.7223, 0.4956], ["O", 0.2331, 0.6331, 0.7862], ["Y", 0.904, 0.6035, 0.5899], ["O", 0.7211, 0.9454, 0.5245], ["O", 0.4987, 0.1587, 0.7641], ["O", 0.2359, 0.018, 0.9471], ["O", 0.5634, 0.1679, 0.8484], ["O", 0.5163, 0.775, 0.804], ["O", 0.3949, 0.2864, 0.5583], ["O", 0.4595, 0.509, 0.4719], ["Y", 0.1136, 0.3977, 0.6626], ["Y", 0.5663, 0.3712, 0.7494], ["O", 0.3916, 0.3638, 0.7139], ["O", 0.62, 0.3654, 0.524], ["Y", 0.7032, 0.9708, 0.5924], ["Y", 0.5333, 0.1871, 0.5228], ["O", 0.8169, 0.8014, 0.8703], ["O", 0.5507, 0.4793, 0.619], ["Y", 0.5875, 0.722, 0.7443], ["O", 0.2835, 0.7033, 0.8711], ["O", 0.0248, 0.4142, 0.7708], ["La", 0.8864, 0.8574, 0.6736], ["O", 0.092, 0.2598, 0.6101], ["O", 0.2665, 0.3115, 0.4652], ["O", 0.8111, 0.1216, 0.892], ["Y", 0.0556, 0.3395, 0.8334], ["Y", 0.86, 0.8663, 0.7845], ["O", 0.754, 0.2613, 0.7616], ["O", 0.0796, 0.5249, 0.8638], ["O", 0.3251, 0.0265, 0.842], ["O", 0.8838, 0.1952, 0.5406], ["Y", 0.6464, 0.7925, 0.9073], ["Y", 0.3016, 0.8965, 0.8935], ["Y", 0.2572, 0.5116, 0.4719], ["Y", 0.7885, 0.5715, 0.8482], ["Y", 0.3995, 0.5381, 0.6743], ["O", 0.8553, 0.0306, 0.6293], ["Y", 0.2067, 0.7658, 0.7335], ["O", 0.9773, 0.8051, 0.9546], ["O", 0.6052, 0.6139, 0.8748], ["O", 0.58, 0.6935, 0.9624], ["La", 0.9612, 0.2113, 0.7347], ["O", 0.2572, 0.972, 0.7485], ["O", 0.8528, 0.5884, 0.5235], ["La", 0.4662, 0.2428, 0.6324], ["O", 0.5696, 0.9159, 0.7255], ["O", 0.696, 0.5325, 0.7885], ["O", 0.8731, 0.36, 0.9885], ["Y", 0.6071, 0.6837, 0.6159], ["O", 0.5021, 0.0573, 0.4719], ["O", 0.7924, 0.6166, 0.6484], ["O", 0.8571, 0.3713, 0.8553], ["Y", 0.2371, 0.4367, 0.7565], ["Y", 0.1017, 0.703, 0.8322], ["Y", 0.6639, 0.0918, 0.7282], ["O", 0.6158, 0.1129, 0.9846], ["O", 0.3791, 0.7099, 0.6309], ["Y", 0.2243, 0.2211, 0.9408], ["O", 0.7145, 0.0067, 0.7978], ["Y", 0.9236, 0.9304, 0.9054], ["O", 0.643, 0.6347, 0.4434], ["O", 0.1525, 0.263, 0.7113], ["O", 0.231, 0.2479, 0.7942], ["Y", 0.5524, 0.4876, 0.9247], ["O", 0.371, 0.879, 0.4389], ["O", 0.3807, 0.5996, 0.9479], ["O", 0.8281, 0.7718, 0.4619], ["O", 0.0218, 0.2133, 0.9565], ["O", 0.735, 0.2075, 0.4688], ["O", 0.135, 0.1218, 0.4381], ["Y", 0.8366, 0.3131, 0.9197], ["O", 0.8251, 0.4045, 0.5906], ["Y", 0.4803, 0.4845, 0.548], ["O", 0.7649, 0.5153, 0.9402], ["Y", 0.1801, 0.7027, 0.6145], ["O", 0.5999, 0.5322, 0.7063], ["Y", 0.2352, 0.5212, 0.9067], ["O", 0.4016, 0.7234, 0.7148], ["O", 0.6461, 0.3078, 0.9203], ["Y", 0.3208, 0.1563, 0.7289], ["Y", 0.4392, 0.889, 0.6746], ["O", 0.8711, 0.381, 0.4435], ["O", 0.2379, 0.4061, 0.9638], ["O", 0.0851, 0.5326, 0.6107], ["O", 0.7967, 0.7511, 0.7343], ["Y", 0.9084, 0.2197, 0.6087], ["Y", 0.7705, 0.1833, 0.8254], ["O", 0.8642, 0.0055, 0.7249], ["Y", 0.8084, 0.3805, 0.5221], ["O", 0.5174, 0.9289, 0.8873], ["Y", 0.4287, 0.6119, 0.8308], ["O", 0.9095, 0.3426, 0.6752], ["O", 0.6311, 0.2579, 0.6825], ["O", 0.603, 0.8704, 0.6393], ["O", 0.3725, 0.8365, 0.967], ["O", 0.0614, 0.8499, 0.7813], ["O", 0.3925, 0.0819, 0.6704], ["O", 0.2045, 0.7167, 0.4646], ["O", 0.587, 0.1281, 0.5831], ["O", 0.912, 0.6587, 0.8048], ["Y", 0.383, 0.2765, 0.8385], ["O", 0.7401, 0.9418, 0.9466], ["Y", 0.2167, 0.364, 0.5728], ["Y", 0.5118, 0.9845, 0.8127], ["Y", 0.6086, 0.111, 0.9117], ["O", 0.2072, 0.2926, 0.8806], ["O", 0.2034, 0.5502, 0.7], ["O", 0.1172, 0.6149, 0.978]]}, "structure_after_r2scan": {"lattice_angstrom": [[10.99, 0.0, 0.0], [0.0, 10.99, 0.0], [0.0, 0.0, 32.408]], "sites_fractional": [["Si", 0.0401, 0.0177, 0.4263], ["Si", 0.2285, 0.2378, 0.4252], ["Si", 0.9765, 0.4835, 0.4242], ["Si", 0.2739, 0.7815, 0.4241], ["Si", 0.4684, 0.9962, 0.4297], ["Si", 0.7745, 0.2762, 0.4256], ["Si", 0.5293, 0.5445, 0.429], ["Si", 0.7465, 0.7334, 0.4213], ["Ge", 0.1181, 0.3734, 0.3821], ["Si", 0.374, 0.1327, 0.3838], ["Ge", 0.1292, 0.8762, 0.3806], ["Si", 0.3851, 0.6371, 0.3836], ["Ge", 0.6208, 0.3808, 0.3874], ["Si", 0.8849, 0.129, 0.3861], ["Ge", 0.6219, 0.884, 0.3881], ["Si", 0.8773, 0.6229, 0.3797], ["Si", 0.9988, 0.2485, 0.3386], ["Ge", 0.2553, 0.0067, 0.3382], ["Si", 0.001, 0.75, 0.3389], ["Ge", 0.254, 0.5047, 0.3411], ["Si", 0.5003, 0.2525, 0.341], ["Ge", 0.7528, 0.0039, 0.342], ["Si", 0.5058, 0.7579, 0.3398], ["Ge", 0.7483, 0.4978, 0.3387], ["Si", 0.1236, 0.1264, 0.2967], ["Si", 0.3764, 0.3736, 0.2967], ["Si", 0.1236, 0.6264, 0.2967], ["Si", 0.3764, 0.8736, 0.2967], ["Si", 0.6236, 0.1264, 0.2967], ["Si", 0.8764, 0.3736, 0.2967], ["Si", 0.6236, 0.6264, 0.2967], ["Si", 0.8764, 0.8736, 0.2967], ["Si", 0.9986, 0.0014, 0.2553], ["Si", 0.2514, 0.2486, 0.2553], ["Si", 0.9986, 0.5014, 0.2553], ["Si", 0.2514, 0.7486, 0.2553], ["Si", 0.4986, 0.0014, 0.2553], ["Si", 0.7514, 0.2486, 0.2553], ["Si", 0.4986, 0.5014, 0.2553], ["Si", 0.7514, 0.7486, 0.2553], ["Ge", 0.1236, 0.3736, 0.2129], ["Si", 0.3764, 0.1264, 0.2129], ["Ge", 0.1236, 0.8736, 0.2129], ["Si", 0.3764, 0.6264, 0.2129], ["Ge", 0.6236, 0.3736, 0.2129], ["Si", 0.8764, 0.1264, 0.2129], ["Ge", 0.6236, 0.8736, 0.2129], ["Si", 0.8764, 0.6264, 0.2129], ["Si", 0.9986, 0.2486, 0.1696], ["Ge", 0.2514, 0.0014, 0.1696], ["Si", 0.9986, 0.7486, 0.1696], ["Ge", 0.2514, 0.5014, 0.1696], ["Si", 0.4986, 0.2486, 0.1696], ["Ge", 0.7514, 0.0014, 0.1696], ["Si", 0.4986, 0.7486, 0.1696], ["Ge", 0.7514, 0.5014, 0.1696], ["Si", 0.1236, 0.1264, 0.1272], ["Si", 0.3764, 0.3736, 0.1272], ["Si", 0.1236, 0.6264, 0.1272], ["Si", 0.3764, 0.8736, 0.1272], ["Si", 0.6236, 0.1264, 0.1272], ["Si", 0.8764, 0.3736, 0.1272], ["Si", 0.6236, 0.6264, 0.1272], ["Si", 0.8764, 0.8736, 0.1272], ["Si", 0.0017, 0.9973, 0.0838], ["Si", 0.2529, 0.2428, 0.0852], ["Si", 0.994, 0.503, 0.0865], ["Si", 0.253, 0.7483, 0.0857], ["Si", 0.5061, 0.9941, 0.0865], ["Si", 0.748, 0.248, 0.0828], ["Si", 0.4998, 0.4986, 0.0835], ["Si", 0.7492, 0.7519, 0.084], ["Ge", 0.1085, 0.3602, 0.0477], ["Si", 0.3796, 0.1114, 0.0436], ["Ge", 0.1263, 0.8641, 0.0406], ["Si", 0.3733, 0.6244, 0.0426], ["Ge", 0.6144, 0.3706, 0.0362], ["Si", 0.8684, 0.1116, 0.0412], ["Ge", 0.5949, 0.8444, 0.0413], ["Si", 0.882, 0.6339, 0.0408], ["Si", 0.9749, 0.2551, 0.0028], ["Ge", 0.2837, 0.9573, 0.9963], ["Si", 0.0253, 0.7291, 0.9946], ["Ge", 0.2155, 0.5058, 0.0069], ["Si", 0.5053, 0.2112, 0.997], ["Ge", 0.7177, 0.9892, 0.0015], ["Si", 0.4404, 0.7031, 0.9797], ["Ge", 0.773, 0.4926, 0.9976], ["O", 0.0441, 0.539, 0.4649], ["O", 0.0546, 0.7488, 0.5585], ["O", 0.3074, 0.4174, 0.6307], ["O", 0.4104, 0.4563, 0.8778], ["O", 0.1036, 0.9108, 0.8651], ["Y", 0.8513, 0.0724, 0.4948], ["O", 0.5613, 0.6789, 0.5506], ["O", 0.9863, 0.1582, 0.8069], ["O", 0.7709, 0.784, 0.5821], ["O", 0.4305, 0.4444, 0.7947], ["O", 0.4326, 0.2305, 0.9537], ["La", 0.873, 0.5577, 0.7468], ["O", 0.0011, 0.9539, 0.47], ["O", 0.0947, 0.7997, 0.6667], ["Y", 0.7304, 0.448, 0.6552], ["O", 0.2788, 0.5293, 0.5354], ["Y", 0.712, 0.7547, 0.5187], ["Y", 0.1632, 0.0309, 0.8057], ["Y", 0.0156, 0.7344, 0.4936], ["O", 0.2421, 0.6435, 0.7852], ["Y", 0.9097, 0.619, 0.5887], ["O", 0.7284, 0.9592, 0.5238], ["O", 0.5073, 0.1741, 0.7624], ["O", 0.2427, 0.0217, 0.9471], ["O", 0.5696, 0.1711, 0.847], ["O", 0.5246, 0.7826, 0.8039], ["O", 0.3996, 0.302, 0.5577], ["O", 0.4586, 0.5162, 0.4718], ["Y", 0.116, 0.4179, 0.6631], ["Y", 0.5743, 0.384, 0.7494], ["O", 0.4007, 0.3776, 0.7134], ["O", 0.6242, 0.3824, 0.5239], ["Y", 0.7028, 0.9844, 0.5912], ["Y", 0.5365, 0.2039, 0.5198], ["O", 0.8215, 0.7945, 0.8762], ["O", 0.5554, 0.4967, 0.6191], ["Y", 0.5979, 0.7309, 0.7447], ["O", 0.2927, 0.7112, 0.8709], ["O", 0.0336, 0.4254, 0.7717], ["La", 0.8887, 0.8667, 0.6693], ["O", 0.0903, 0.2783, 0.6113], ["O", 0.2676, 0.3172, 0.4648], ["O", 0.8157, 0.1258, 0.8914], ["Y", 0.0615, 0.3479, 0.8337], ["Y", 0.8741, 0.8862, 0.7786], ["O", 0.7577, 0.2704, 0.7616], ["O", 0.0911, 0.5335, 0.8614], ["O", 0.3343, 0.0311, 0.8398], ["O", 0.8926, 0.2137, 0.5385], ["Y", 0.6485, 0.7952, 0.9104], ["Y", 0.3115, 0.9039, 0.8926], ["Y", 0.2557, 0.5173, 0.4717], ["Y", 0.7958, 0.5881, 0.8478], ["Y", 0.4075, 0.552, 0.6739], ["O", 0.8572, 0.0453, 0.6254], ["Y", 0.2157, 0.7707, 0.7319], ["O", 0.9825, 0.8099, 0.9561], ["O", 0.6108, 0.6188, 0.8756], ["O", 0.5817, 0.6927, 0.9643], ["La", 0.9671, 0.2301, 0.7347], ["O", 0.275, 0.9832, 0.7464], ["O", 0.8543, 0.6024, 0.5234], ["La", 0.4779, 0.2591, 0.6306], ["O", 0.5718, 0.9311, 0.73], ["O", 0.7022, 0.5493, 0.7876], ["O", 0.8748, 0.3594, 0.9889], ["Y", 0.6098, 0.7001, 0.6153], ["O", 0.5021, 0.0657, 0.4714], ["O", 0.7967, 0.637, 0.6465], ["O", 0.8643, 0.3809, 0.8558], ["Y", 0.2455, 0.4476, 0.7567], ["Y", 0.1105, 0.7143, 0.8311], ["Y", 0.6716, 0.1064, 0.726], ["O", 0.6157, 0.116, 0.984], ["O", 0.3847, 0.7274, 0.6309], ["Y", 0.2275, 0.2256, 0.9406], ["O", 0.7244, 0.0146, 0.7969], ["Y", 0.9279, 0.9314, 0.9066], ["O", 0.6424, 0.6387, 0.4426], ["O", 0.1598, 0.2791, 0.7105], ["O", 0.2406, 0.2565, 0.793], ["Y", 0.5565, 0.49, 0.9252], ["O", 0.3705, 0.8852, 0.4396], ["O", 0.3843, 0.5997, 0.9488], ["O", 0.827, 0.7788, 0.4606], ["O", 0.0266, 0.2142, 0.9575], ["O", 0.7323, 0.2171, 0.4696], ["O", 0.1353, 0.1267, 0.439], ["Y", 0.8391, 0.3186, 0.9196], ["O", 0.8309, 0.4182, 0.5909], ["Y", 0.4821, 0.5003, 0.5467], ["O", 0.7639, 0.5151, 0.9429], ["Y", 0.1865, 0.7175, 0.6118], ["O", 0.6088, 0.5444, 0.7059], ["Y", 0.2423, 0.5269, 0.9058], ["O", 0.4132, 0.7327, 0.7146], ["O", 0.6491, 0.3103, 0.9188], ["Y", 0.3292, 0.1719, 0.7274], ["Y", 0.4466, 0.9043, 0.6771], ["O", 0.8698, 0.3875, 0.4433], ["O", 0.2334, 0.4115, 0.9623], ["O", 0.0911, 0.5472, 0.6097], ["O", 0.8052, 0.7652, 0.7313], ["Y", 0.9098, 0.2314, 0.6048], ["Y", 0.7753, 0.1901, 0.8253], ["O", 0.8698, 0.0191, 0.7223], ["Y", 0.8115, 0.3977, 0.521], ["O", 0.5206, 0.9329, 0.8899], ["Y", 0.4386, 0.6196, 0.8315], ["O", 0.9154, 0.385, 0.6827], ["O", 0.645, 0.2708, 0.6796], ["O", 0.6126, 0.8854, 0.6419], ["O", 0.3732, 0.8366, 0.9688], ["O", 0.0764, 0.8601, 0.7781], ["O", 0.4081, 0.0981, 0.6699], ["O", 0.2059, 0.7218, 0.464], ["O", 0.5924, 0.1441, 0.5801], ["O", 0.9198, 0.6775, 0.8042], ["Y", 0.3915, 0.2823, 0.8378], ["O", 0.744, 0.9474, 0.9477], ["Y", 0.2203, 0.3776, 0.5739], ["Y", 0.5182, 0.9917, 0.807], ["Y", 0.615, 0.1127, 0.9109], ["O", 0.2122, 0.2959, 0.8799], ["O", 0.2111, 0.5656, 0.7008], ["O", 0.1188, 0.6195, 0.9794]]}, "definitions": "The barrier for holes is the channel's valence edge less the insulator's, and that for electrons is the insulator's conduction edge less the channel's. By our own rule, the glass's valence edge passes over one filled level for every 20 anions, which in oxides usually puts it 0.2 to 0.7 eV under the highest, and with nitrogen can put it further. Its conduction edge passes over up to as many empty levels that are spread over fewer than ten atoms.", "run_times": ["r²SCAN and HSE06 on the channel's crystal in our DFT code (8 atoms): 120 s on 16 vCPUs (Intel Xeon).", "melt, quench and vibrations of the glass with PET-MAD, 6 runs (100 atoms): 885 to 1,551 s each on 4 vCPUs (AMD EPYC, Intel Xeon).", "r²SCAN relaxation of the glass in our DFT code, 6 runs (100 atoms): 104 to 495 s each on 16 vCPUs (AMD EPYC, Intel Xeon).", "levels of the glass in our DFT code, once with HSE06 and twice with dielectric-dependent PBE0, 6 runs (100 atoms): 211 to 516 s each on 16 vCPUs (AMD EPYC, Intel Xeon).", "melt and quench of the insulator on the channel with PET-MAD, 10 runs (214 atoms): 561 to 1,478 s each on 16 vCPUs (AMD EPYC, Intel Xeon).", "r²SCAN relaxation of the stack in our DFT code, 10 runs (214 atoms): 145 to 557 s each on 16 vCPUs (AMD EPYC, Intel Xeon)."]}